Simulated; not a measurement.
{"formula": "Ba2ZrS4", "space_group": "I4/mmm", "property": "relaxed structure and ground state", "method": {"name": "PBE", "program": "VASP 6.6.1", "in_general": "The crystal is relaxed with density functional theory in VASP, a plane-wave PAW code, using PBE, a GGA functional, with spin. DFT starts from a learned potential's guess (PET-MAD or PET-OMat) where that lies near the starting structure, and from the starting structure too where the guess goes far. A few collinear magnetic orders are tried wherever a moment survives, and the relaxation keeps the starting symmetry unless such an order lowers it. All this is at 0 K, for perfectly ordered crystals, without zero-point energy, spin–orbit coupling, a Hubbard U or long-range dispersion forces. VASP gives the energies, forces and stresses, and our own optimiser moves the atoms and the cell, with the stress corrected for the finite cutoff."}, "structure": {"cell": {"a": 4.996, "c": 15.806}, "sites": [["Ba", "4e", 0, 0, 0.3583], ["Zr", "2a", 0, 0, 0], ["S", "4c", 0, 0.5, 0], ["S", "4e", 0, 0, 0.1635]], "relaxed_in": "PBE", "starting_structure": "a calculated one from the Materials Project", "before_relaxation": {"space_group": "I4/mmm", "cell": {"a": 4.989, "c": 15.881}, "sites": [["Ba", "4e", 0, 0, 0.3582], ["Zr", "2a", 0, 0, 0], ["S", "4c", 0, 0.5, 0], ["S", "4e", 0, 0, 0.1627]]}}, "values": {"volume_Å3_per_atom": 28.18, "density_g_per_cm3": 4.16, "formation_energy_eV_per_atom": -1.937, "band_gap_eV": 0.62, "least_direct_gap_eV": 0.77, "magnetic_order": "none"}, "notes_on_the_results": {"notes": ["Relaxed Ba₂ZrS₄: space group I4/mmm, 7 atoms in the primitive cell, 28.18 Å³ per atom, 4.16 g/cm³", "Neighbours: Ba has 9 S (1 at 3.08, 4 at 3.35 and 4 at 3.55 Å). Zr has 6 S (4 at 2.50 and 2 at 2.58 Å) [ZrS₆ octahedron]. S1 has 2 Zr at 2.50 Å (180° apart) and 4 Ba at 3.35 Å. S2 has 1 Zr at 2.58 Å and 5 Ba (1 at 3.08 and 4 at 3.55 Å).", "Formation energy: −1.937 eV per atom, from bcc Ba (space group Im-3m), hcp Zr (space group P6_3/mmc) and orthorhombic S₈ (space group Fddd).", "Magnetism: no moments survive from a start with parallel spins.", "Band gap (PBE): 0.62 eV, indirect, from the zone-boundary point k = (0.5, 0.5, 0) to Γ. The least direct gap is 0.77 eV, at Γ. Here k is in the reciprocal axes of the conventional cell."]}, "run_times": {"this_calculation": ["VASP, PBE single point, 3 runs (7 atoms): from 29 s (100 k-points) to 33 s (32 k-points, spin-polarised, light settings) on 16 vCPUs (AMD EPYC), summing to 94 s.", "The learned potential PET-OMat, finite-difference Hessian to precondition DFT's relaxation (7 atoms): 8 s on 4 vCPUs (AMD EPYC).", "VASP, PBE relaxation (7 atoms, 75 k-points, 2 steps): 31 s on 16 vCPUs (AMD EPYC).", "VASP, PBE single point with band energies (7 atoms, 100 k-points, bands at 73 k-points): 50 s on 16 vCPUs (AMD EPYC).", "Together these used 47 vCPU-minutes."]}}